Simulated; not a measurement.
{"formula": "CaAgScTe3", "space_group": "C2/m", "property": "orbital make-up of the electronic states", "method": {"name": "r²SCAN+rVV10, with Löwdin's projections of the states", "program": "our DFT code", "known_error": "In our tests on 61 crystals, our DFT code and VASP agreed within 0.05 eV on a centre and 1 point on a share nine times in ten, but another choice of orbitals often changes a share by 10 to 60% of itself, and typically moves a centre by 0.1 eV, or by 0.3 for an early metal's d and 0.7 for a metal's p."}, "notes": ["Our DFT code projects the states on free atoms' orbitals, made orthogonal by Löwdin's method, and our own script averages over energy, so counts and shares are approximate.", "A shell's centre is the mean energy of the middle 80% of its filled states, over all its element's atoms, and its marks are the means around their 10% and 90% points. Its count includes its share of the bonds, so a formally empty shell has one too.", "Energies are from the valence-band top, and states are counted down to −12 eV, or −17 for Sc 3d, Te 5s and Te 5p. A shell may have gaps between its marks, so its centre is a mean and needn't be a level. Weight in a distant band can pull a mark far out, and the centre too.", "The shares of the highest filled and the lowest empty state are means over any states that are degenerate with them. Those within 0.3 eV can differ, since a flatter band nearby can outweigh that state.", "The rest of the states lies in shells that aren't named, such as most elements' outer s, or in no orbital, as between the atoms. Most metals' empty p shells aren't projected on, so their neighbours' counts and shares take in part of that weight.", "The empty d shell of Ca is projected on for the shares, and not for the counts.", "The d shells of Ca and Sc are wide enough to take in part of the neighbours' states, so their weight in the filled states can be too high.", "These states are calculated without spin–orbit coupling, which would split Te 5p.", "The remaining notes are on the crystal's structure and ground state.", "r²SCAN+rVV10 puts Cu's and Ag's filled d levels too high, so such a compound's gap is typically 0.6 to 1.1 eV too narrow, and can close.", "With spin–orbit coupling a gap in r²SCAN+rVV10 is usually too narrow, so it needn't be nearer the real one than the gap without."], "structure": {"cell": {"a": 18.925, "b": 4.193, "c": 8.724, "beta": 102.19}, "sites": [["Ag", "4i", 0.0408, 0, 0.7135], ["Ca", "4i", 0.3717, 0, 0.9283], ["Sc", "4i", 0.3357, 0, 0.4117], ["Te", "2a", 0, 0, 0], ["Te", "2d", 0, 0.5, 0.5], ["Te", "4i", 0.1748, 0, 0.3601], ["Te", "4i", 0.1883, 0, 0.8333]], "relaxed_in": "r²SCAN+rVV10", "starting_structure": "a calculated one from the Open Quantum Materials Database"}, "values": {"filled_shells": {"Ag 4d": {"electrons_per_atom": 9.9, "centre_eV": -4.59, "lower_mark_eV": -5.3, "upper_mark_eV": -2.9}, "Sc 3d": {"electrons_per_atom": 1.7, "centre_eV": -2.67, "lower_mark_eV": null, "upper_mark_eV": -1.2}, "Te 5s": {"electrons_per_atom": 1.8, "centre_eV": -11.3, "lower_mark_eV": -11.9, "upper_mark_eV": -9.4}, "Te 5p": {"electrons_per_atom": 4.9, "centre_eV": -2.78, "lower_mark_eV": -4.9, "upper_mark_eV": -1.1}}, "shares_within_0.3_eV_of_the_valence_band_top_percent": {"Te 5p": 70, "Ag 4d": 15, "Sc 3d": 10, "Ca 3d": 2, "the rest": 3}, "shares_within_0.3_eV_of_the_conduction_band_bottom_percent": {"Sc 3d": 70, "Ca 3d": 16, "Te 5p": 5, "the rest": 9}, "shares_of_the_highest_filled_state_percent": {"Te 5p": 74, "Ag 4d": 14, "Sc 3d": 9, "Ca 3d": 1, "the rest": 1}, "shares_of_the_lowest_empty_state_percent": {"Sc 3d": 67, "Ca 3d": 21, "Te 5p": 1, "the rest": 10}}, "ground_state": {"method": "r²SCAN+rVV10", "program": "our DFT code", "energy_above_hull_meV_per_atom": 63, "magnetic_order": "none"}, "notes_on_the_results": {"notes": ["Part of Sc 3d lies far down, among the s bands, which pull its lower mark down to −7.2 eV, so that isn't given as a value."]}, "run_times": {"this_property": ["Our DFT code, r²SCAN+rVV10 single point with density of states, 2 runs (12 atoms, 196 k-points, 1,372-point k-mesh for the density of states): 69 to 92 s each on 16 vCPUs (AMD EPYC).", "Of these, the runs added for the analysis of the shells (methods run: r²SCAN+rVV10) used 25 vCPU-minutes.", "Of these, the runs added for the analysis of the band edges (methods run: r²SCAN+rVV10) used 18 vCPU-minutes.", "A calculation may also rest on runs that weren't added for it."]}}